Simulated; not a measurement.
{"formula": "Mn3OF8", "space_group": "Cc", "property": "relaxed structure and formation energy", "method": {"name": "r²SCAN+U (U = 1.7 eV on Mn)", "program": "dft", "known_error": "On oxides and halides with a U in our tests, it missed measured formation enthalpies by 0.03 eV per atom and volumes by 1% on average. Its competing phases and elements may have used any of our builds. Put on one zero, their energies agreed within 0.13 meV per atom in nine of ten, but about one magnetic run in fifty ended in another state."}, "notes": ["A learned potential took the relaxation's first steps, and DFT finished it. No distortion of lower symmetry was looked for, except any that an order of spins or orbitals brings, so the crystal may be unstable against one.", "The hull is built from a list of measured and predicted phases of these elements, in the same method. Most of those were relaxed by a learned potential and then loosely by DFT, which in a few left the potential's cell as it was.", "The energies of the metals with a U, and of O₂, F₂ and Cl₂, each have a shift that is fitted to measured formation enthalpies.", "In our tests on fluorides of Cr and Co, the method favoured the metal's higher valence by about 0.2 eV per metal atom, which bears on the energy above the hull.", "A label such as Mn1 counts that element's sites, in the structure's order.", "The formation energy is relative to Mn's fitted energy, O₂'s fitted energy and F₂'s fitted energy.", "In our tests on five chlorides and bromides, the gap in r²SCAN with a U was up to 1.5 eV too narrow. We have tested no fluoride, whose gap may be several eV too narrow.", "r²SCAN+U can choose the wrong magnetic order, or give one to a crystal that really has none."], "caution": "Some of these results are doubtful; see the notes after them.", "values": {"formation_energy_eV_per_atom": -2.566, "energy_above_hull_meV_per_atom": 53, "band_gap_eV": 0.99, "gap_is_direct": false, "least_direct_gap_eV": 1.08, "density_g_per_cm3": 3.9, "volume_Å3_per_atom": 11.82, "magnetic_order": "ferromagnetic", "kind_of_order_is_decided_in_this_method": true, "net_moment_μB_per_formula_unit": 11.0, "dimensions_of_bonding": 3, "is_polar": true, "nearest_neighbours_Å": {"Mn–O": 1.74, "Mn–F": 1.81}, "neighbours": {"Mn1 and Mn2": "1 O at 1.74 to 1.82 Å and 5 F at 1.81 to 2.12 Å [MnOF₅ octahedron, uneven bonds, angles 85 to 96°]", "Mn3": "6 F at 1.81 to 2.06 Å [MnF₆ octahedron, uneven bonds, angles 86 to 93°]", "O": "2 Mn at 1.74 and 1.82 Å (134° apart)", "F1, F2 and F8": "2 Mn (1 at 1.81 to 1.82 and 1 at 2.06 to 2.12 Å) (143 to 147° apart)", "F3, F4, F5, F6 and F7": "2 Mn at 1.85 to 2.01 Å (140 to 145° apart)"}, "shortest_distances_of_other_pairs_Å": {"Mn–Mn": 3.28}, "lowest_mixture_of_other_formulas": [{"formula": "MnF3", "space_group": "C2/c", "share_of_atoms": 0.889, "formation_energy_eV_per_atom": -2.774, "structure_is_from": "the Materials Project"}, {"formula": "MnO2", "space_group": "P4_2/mnm", "share_of_atoms": 0.083, "formation_energy_eV_per_atom": -1.836, "structure_is_from": "the Materials Project"}, {"formula": "O2", "share_of_atoms": 0.028}], "energy_above_that_mixture_meV_per_atom": 53}, "structure": {"cell": {"a": 8.558, "b": 4.969, "c": 13.345, "beta": 91.76}, "sites": [["Mn", "4a", 0, 0.0183, 0], ["Mn", "4a", 0.1625, 0.4559, 0.1554], ["Mn", "4a", 0.3282, 0.0352, 0.827], ["O", "4a", 0.1532, 0.1726, 0.0783], ["F", "4a", 0.0075, 0.3492, 0.2366], ["F", "4a", 0.0251, 0.3459, 0.5813], ["F", "4a", 0.1537, 0.0985, 0.4113], ["F", "4a", 0.1885, 0.2239, 0.7453], ["F", "4a", 0.3087, 0.2863, 0.2416], ["F", "4a", 0.329, 0.3908, 0.5849], ["F", "4a", 0.3515, 0.3452, 0.9121], ["F", "4a", 0.4646, 0.1476, 0.4077]], "relaxed_in": "r²SCAN+U (U = 1.7 eV on Mn)", "before_relaxation": {"source": "a calculated one from the Materials Project", "space_group": "Cc", "cell": {"a": 8.921, "b": 5.178, "c": 13.427, "beta": 91.92}, "sites": [["Mn", "4a", 0, 0.0176, 0], ["Mn", "4a", 0.1607, 0.471, 0.1561], ["Mn", "4a", 0.3285, 0.0214, 0.8281], ["O", "4a", 0.1441, 0.1904, 0.0771], ["F", "4a", 0.0043, 0.3856, 0.2374], ["F", "4a", 0.0327, 0.32, 0.5804], ["F", "4a", 0.1564, 0.0894, 0.4141], ["F", "4a", 0.1968, 0.2169, 0.745], ["F", "4a", 0.2976, 0.2904, 0.2456], ["F", "4a", 0.3292, 0.3985, 0.5828], ["F", "4a", 0.3634, 0.3248, 0.9108], ["F", "4a", 0.4595, 0.1672, 0.4094]]}}, "notes_on_the_results": {"notes": ["Through their 1 O and 5 F, Mn1 and Mn2 each share corners with 6 Mn (Mn–O/F–Mn 134 to 147°). Through its 6 F, Mn3 shares corners with 6 Mn (Mn–F–Mn 140 to 147°).", "No other structure of this formula was found to lie lower.", "Occupations of the d shells' natural orbitals, out of 1 for each spin, with U = 1.7 eV on Mn: Mn1, majority 0.99 × 2, 0.98, 0.95, 0.45 and minority 0.21, 0.11, 0.09, 0.07, 0.05; Mn2, majority 0.99 × 2, 0.98, 0.53, 0.42 and minority 0.28, 0.23, 0.16, 0.13, 0.10; Mn3, majority 0.99 × 3, 0.96, 0.38 and minority 0.19, 0.12, 0.08, 0.07, 0.05.", "The electrons with a U may settle in several states, and this is the lowest that a search found in this cell.", "The band gap is indirect, from the zone-boundary point k = (0.5, 0.5, 0) to the zone-boundary point k = (1, 0, 0). Both edges of the gap belong to the majority spin. The least direct gap within one spin lies at the zone-boundary point k = (0.5, 0.5, 0). Here k is in the reciprocal axes of the conventional cell."]}, "run_times": {"relaxation_and_ground_state": ["The learned potential PET-OMat, first guess at the structure, which DFT may not use (24 atoms): 15 s on 4 vCPUs (AMD EPYC).", "r²SCAN+U single point, 9 runs (24 atoms, spin-polarised): from 19 s (24 k-points, light settings) to 36 s (30 k-points) on 4 vCPUs (AMD EPYC), summing to 4.3 min.", "r²SCAN+U single point, 19 runs (spin-polarised): from 11 s (24 atoms, 30 k-points, light settings) to 76 s (48 atoms, 72 k-points) on 16 vCPUs (AMD EPYC), summing to 7.4 min.", "r²SCAN+U search for the lowest filling of the orbitals, 2 runs (24 atoms, 9 k-points, spin-polarised, light settings): 22 to 41 s each on 4 vCPUs (AMD EPYC).", "r²SCAN+U relaxation, 7 runs (spin-polarised): from 30 s (24 atoms, 30 k-points, 10 steps) to 1.7 min (48 atoms, 24 k-points, 10 steps) on 16 vCPUs (AMD EPYC), summing to 6.4 min.", "r²SCAN+U single point with band energies, 3 runs (24 atoms, 144 k-points, spin-polarised): from 28 s (bands at 15 k-points) to 77 s (bands at 112 k-points) on 16 vCPUs (AMD EPYC), summing to 2.4 min.", "Together these used 4.7 vCPU-hours."]}}